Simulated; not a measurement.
{"formula": "BiF3", "space_group": "P-3c1", "property": "electronic permittivity and Born charges", "method": {"name": "HSE06 perturbation theory, with the ions held, on the structure from r²SCAN", "program": "dft", "known_error": "In our tests of HSE06 on 19 crystals without moments, the electronic permittivity was typically 2% from the measured one, and at worst 35% too low."}, "notes": ["Those differ slightly, which adds to the error of any difference between the runs, and can by itself fail a check.", "The indices and the reflectance, at normal incidence, hold well below the gap and above the vibrations, and the polarisability is by Clausius and Mossotti's relation. A single permittivity is a mean over directions, and the single index and the reflectance follow from the mean electronic permittivity. The principal indices are listed lowest first, and the birefringence is their spread.", "Tensors have x along a and y in the plane of a and b, and a Born tensor is that of the atom at its site's listed position, with a row for each direction of the field. An element's sites are numbered in the structure's order.", "The values leave out spin–orbit coupling.", "The remaining notes are on the crystal's structure and ground state.", "Without spin–orbit coupling, the gap in r²SCAN of a compound of Pb, Bi or Po can be far wider than the real one, as it is in PbTe and Bi₂Te₃.", "With spin–orbit coupling a gap in r²SCAN is usually too narrow, so it needn't be nearer the real one than the gap without."], "caution": "Some of these results are doubtful; see the notes after them.", "structure": {"cell": {"a": 7.042, "c": 7.173}, "sites": [["Bi", "6f", 0.3456, 0, 0.25], ["F", "2a", 0, 0, 0.25], ["F", "4d", "1/3", "2/3", 0.1811], ["F", "12g", 0.0644, 0.3749, 0.9203]], "relaxed_in": "r²SCAN", "starting_structure": "a calculated one from the Materials Cloud three-dimensional crystals database, as copied in the data set Massive Atomic Diversity"}, "values": {"electronic_permittivity": 3.47, "refractive_index": 1.86, "principal_refractive_indices": [1.861, 1.861, 1.87], "birefringence": 0.009, "reflectance_below_the_gap": 0.091, "electronic_polarisability_Å3_per_formula_unit": 5.54, "electronic_permittivity_tensor": [[3.46, 0, 0], [0, 3.46, 0], [0, 0, 3.5]], "born_charges_e": [{"site": "Bi", "mean": 4.94, "tensor": [[4.71, 0, 0], [0, 5.12, -0.05], [0, -0.39, 4.99]]}, {"site": "F1", "mean": -1.63, "tensor": [[-2.18, 0, 0], [0, -2.18, 0], [0, 0, -0.54]]}, {"site": "F2", "mean": -1.62, "tensor": [[-2.1, -0.03, 0], [0.03, -2.1, 0], [0, 0, -0.67]]}, {"site": "F3", "mean": -1.66, "tensor": [[-1.71, 0.24, 0.41], [0.24, -1.08, 0.19], [0.33, 0.23, -2.18]]}]}, "measured": ["Measured on BiF3 (cubic, Fm-3m): refractive index 1.74 (at 589 nm).", "Measured on BiF3 (phase not stated): refractive index 1.74 (at 589 nm)."], "ground_state": {"method": "r²SCAN", "program": "dft", "energy_above_hull_meV_per_atom": 11, "magnetic_order": "none"}, "notes_on_the_results": {"notes": ["The field's k-mesh was a little too coarse. So HSE06's response is corrected by two thirds of the change that r²SCAN shows from that mesh to a converged one, since HSE06's electronic permittivity changed by about that share in our tests. Uncorrected, the mean electronic permittivity is 3.46.", "The structure's stability wasn't tested in HSE06. In r²SCAN a vibration at Γ is imaginary, at 81i cm⁻¹.", "The remaining notes are on the crystal's structure and ground state.", "The crystal lies 11 meV per atom above another structure of this formula, in space group Pnma."]}, "run_times": {"this_property": ["HSE06 single point (24 atoms, 9 k-points): 13 s on 16 vCPUs (AMD EPYC).", "HSE06 DFPT permittivity and Born charges with their ground state (24 atoms, 9 k-points): 4.5 min on 16 vCPUs (AMD EPYC).", "r²SCAN DFPT permittivity and Born charges with their ground state (24 atoms, 9 k-points): 79 s on 4 vCPUs (AMD EPYC).", "r²SCAN DFPT permittivity and Born charges with their ground state (24 atoms, 48 k-points, further k-points of its own for the field's response): 16 s on 16 vCPUs (AMD EPYC).", "Together these used 85 vCPU-minutes."]}}